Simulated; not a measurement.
{"formula": "CaYbI4", "space_group": "C2/m", "property": "band gap", "method": {"name": "HSE06, without phonons or spin–orbit coupling, but for the values that name the coupling", "program": "dft", "known_error": "In our tests on two compounds of divalent ytterbium, HSE06's gap without spin–orbit coupling was 0.3 and 0.85 eV narrower than the measured one."}, "notes": ["The change that spin–orbit coupling makes to the gap is from HSE06 made self-consistent with it.", "HSE06 puts ytterbium's filled 4f levels too high, so a gap that starts from them is too narrow, and far too narrow with the coupling.", "Coordinates of k are in the reciprocal axes of the conventional cell.", "The remaining notes are on the crystal's structure and ground state.", "r²SCAN binds trivalent Yb too weakly, by about 0.6 eV for each Yb atom beyond its usual error, and divalent YbCl₂ by 0.4, in our tests against measurement.", "r²SCAN puts ytterbium's filled 4f states too high, so the real gap may be much wider than r²SCAN's.", "The ground state's two gaps alone don't show whether spin–orbit coupling has inverted the bands."], "values": {"band_gap_eV": 3.1, "gap_type": "indirect, but nearly direct", "valence_top_at": "Γ", "conduction_bottom_at": "zone-boundary point k = (1, 0, 0)", "least_direct_gap_eV": 3.12, "least_direct_gap_at": "zone-boundary point k = (1, 0, 0)", "band_gap_with_spin_orbit_eV": 2.5, "least_direct_gap_with_spin_orbit_eV": 2.51}, "structure": {"cell": {"a": 15.936, "b": 4.435, "c": 7.684, "beta": 118.84}, "sites": [["Ca", "2a", 0, 0, 0], ["Yb", "2d", 0, 0.5, 0.5], ["I", "4i", 0.1275, 0, 0.4624], ["I", "4i", 0.3725, 0, 0.0407]], "relaxed_in": "r²SCAN+rVV10", "starting_structure": "a calculated one from the Open Quantum Materials Database"}, "ground_state": {"method": "r²SCAN+rVV10", "program": "dft", "energy_above_hull_meV_per_atom": 0, "band_gap_eV": 0.9, "band_gap_with_spin_orbit_eV": 0.41, "magnetic_order": "none"}, "run_times": {"this_property": ["HSE06 single point with band energies, 3 runs (6 atoms): from 54 s (36 k-points, bands at 5 k-points) to 3.1 min (72 k-points, bands at 5 k-points) on 16 vCPUs (Intel Xeon), summing to 5.8 min.", "HSE06+SOC single point with band energies (6 atoms, 45 k-points, bands at 2 k-points): 24 min on 16 vCPUs (Intel Xeon).", "Together these used 8.0 vCPU-hours."]}}